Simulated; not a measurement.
{"film": "amorphous In–Ga–Zn oxide (In:Ga:Zn = 3:1:1)", "defect": "two H in an oxygen vacancy", "series": "Pairs of H in oxygen vacancies in amorphous In–Ga–Zn oxide (In:Ga:Zn = 3:1:1), from site to site", "method": "Plane-wave PAW DFT in our DFT code, at the one k-point (¼, ¼, ¼) and at the film's own fixed lattice. r²SCAN found the structures, with the middle of a smooth cutoff at 330 eV in the searches and then at 540 eV. HSE06, DD-PBE0 and HISS are single points at those structures, at 510 eV. DD-PBE0 has 1/ε∞ = 0.26 of exact exchange, by the film's calculated ε∞, and HISS is a double range-separated hybrid. An even number of electrons was relaxed without spin, and then tested for a lower magnetic state in r²SCAN, but in the hybrids only at saddles with a narrow gap. \"HSE06, relaxed\" is no single point, but has each structure converged again in HSE06. At each charge DFT relaxed starting structures about the site, and for a full shell that stayed there a learned potential proposed more. The lowest form at the site was taken, which needn't be the lowest in the cell. Where hops were searched, it then settled, step by step, into any lower minimum that it reaches with its electrons kept, either over less than 0.2 eV or, if that minimum is no hop away, by a way no higher than its lowest hop. Values are for the settled form unless they say otherwise. At charge 0 only forms with both H on metals were searched, and others may lie lower. At +2, which was searched less widely, the pair is H₂, or one H on metal with a hydroxyl near it. A formation energy has the Fermi level at the conduction edge, counts O from ½O₂ and H from ½H₂ at rest, and has Kumagai and Oba's correction for a charge's images. A level (q/q′) is the Fermi level at which those charges tie. Levels are counted from the same method's conduction edge in the perfect cell, with its atoms at rest, so a negative one is in the gap and a positive one in the band. That edge is at Γ, from a 2×2×2 mesh. Electrons that spread over more than a quarter of the atoms are the band's, and give no value. Atoms' shares and charges, lengths and harmonic wavenumbers are r²SCAN's. A free energy adds the ideal gas and three modes for each atom that comes or goes, and no other change in the film's vibrations or edges. To see whether the glass itself had relaxed, each full shell's form was undone, with any missing O put back in the best of up to 25 holes. A form one hop away wasn't, and may include such a gain. It's the end of one of the lowest few hops, and others may end lower. In, Ga and Zn count as bonded to O within 2.65, 2.35 and 2.5 Å, and to H within 2.45, 2.2 and 2.25. A bond to O is broken or made if it passes that by 0.15 Å on both sides. Coordinates are in Å from the O, the vacant site, the H or the middle of two H.", "film's_making": "The film is modelled by 8 cubic, periodic and stoichiometric cells of 168 atoms, with no surface and no hydrogen of their own. A learned potential cooled each from a melt, at 10 K/ps from 1,900 to 700 K, at no pressure. r²SCAN relaxed the cells to zero pressure, though a cube keeps a shear stress of about 1 GPa, and aged them: it put a vacancy (neutral, and +2) or a proton at each O, or a hydride beside each metal atom, relaxed, undid that and relaxed again, and kept any form that was over 0.04 eV lower with no O–O or metal–metal bond. A wider search can still find lower ones. A sputtered or ALD film isn't made so, and its structure may differ.", "known_errors": "At 34 sites r²SCAN's search was repeated with twice the effort and another seed. Of their 60 forms, 49 kept their energy within 0.05 eV. Seven came out lower, by up to 0.4 eV (about 30% of r²SCAN's gap), and four higher, by up to 0.75. Forms in five compositions were relaxed again in cells eight times as large, in r²SCAN at the lower cutoff and with no new search. Some bare vacancies then gave their electrons to the band, and fell by 0.4 to 1.5 eV (30% of r²SCAN's gap or more), so the small cell can hold forms that a film wouldn't. They were all three neutral ones whose filled level lay within 0.3 eV of the conduction edge, three of 13 from there to 0.7, and seven of nine at +1 within 0.6, but none of 13 deeper forms. With electrons kept at the defect, 39 levels moved by 0.05 eV (root mean square; 4% of that gap), and 81 formation energies by 0.06, but 20 others, in which more than five atoms move over 0.5 Å, by 0.18 (15%). At the same structures, 16 r²SCAN levels differed in VASP by 0.04 eV, and 40 formation energies by 0.07 (root mean squares; 3 and 5% of the gap). From each method's conduction edge, 29 levels lay on average 0.57 eV higher in r²SCAN than in the RPA with G₀W₀'s edge, and 0.40 higher in HSE06 (19 and 14% of G₀W₀'s gap). DD-PBE0's and HISS's differed from the RPA's by 2 and 5% of it (root mean squares), though their gaps are 17% wider.", "lab_check": "We found no measured thermodynamic level or formation energy of this defect in an amorphous film, so those and their trends with composition are unchecked. HSE06's gap of amorphous InGaZnO₄ is 21% under measured ones, and DD-PBE0's and HISS's are 8 to 9% over.", "cell": {"atoms": "In42 Ga14 Zn14 O98", "side_Å": 13.07, "film's_density_g/cm³": 6.27}, "site": "cell 5, site 107 (In3Zn), an O that was chosen at random, apart from its cell's others", "that_O_in_the_perfect_film": {"its_metals_(and_how_many_O_each_has)": "Zn at 2.07 Å (4 O), In at 2.12 Å (6 O), In at 2.16 Å (6 O), In at 2.22 Å (5 O)", "Bader_charge_e": -1.29, "electron's_potential_energy_over_the_mean_at_O_eV": -0.2, "atoms_within_3.5_Å_xyz": "O 0.00 0.00 0.00; Zn 0.08 1.96 -0.66; In -0.96 0.03 1.89; In -1.46 -1.19 -1.06; In 1.83 -1.18 -0.41; O 0.62 -1.72 -2.06; O -2.70 -0.68 0.69; O 1.39 1.52 -2.11; O -1.45 2.07 1.60; Zn 2.25 1.21 1.59; O 0.96 0.43 2.87; O -1.44 0.25 -2.72; O 1.17 2.79 0.82; O 3.10 0.49 -0.01; O 1.94 -2.11 1.53; O -0.99 -3.17 -0.37; O -0.63 -2.14 2.69"}, "cell's_gap_eV": {"r²SCAN": 1.24, "HSE06": 2.33, "DD-PBE0": 3.11, "HISS": 3.23, "HSE06, relaxed": 2.39}, "calculated_static_permittivity_in_the_correction": 13.9, "charges": [{"charge": "+2", "starting_structures": "31, of which 2 went to another place or bonding", "hydrogen_is": "one H on metal and a hydroxyl", "hydrogen": [{"nearest_O_Å": 2.634, "its_metals": "In at 1.93 Å (5 O), In at 1.99 Å (5 O)", "other_H_Å": 2.438, "Bader_charge_e": -0.48}, {"nearest_O_Å": 0.992, "next_O_Å": 1.64, "between_those_O_Å": 2.56, "nearest_O's_metals": "Zn at 2.00 Å (4 O), In at 2.24 Å (5 O), In at 2.52 Å (5 O)", "other_H_Å": 2.438, "Bader_charge_e": 0.6}], "from_the_chosen_site_Å": 0.92, "film's_change": {"furthest_move": "In by 0.70 Å", "move_over_0.5_Å": "1 In, 1 O and 2 Zn", "bonds_broken": "1 In–O", "bonds_made": "1 In–O and 1 Zn–O"}, "H's_wavenumbers_cm⁻¹": [3150, 1259, 1068, 1061, 1015, 543], "formation_energy_eV": {"r²SCAN": 2.59, "HSE06": 2.77, "DD-PBE0": 3.47, "HISS": 3.8, "HSE06, relaxed": 2.83}, "of_which_the_images'_correction_in_r²SCAN_eV": 0.34, "to_add_for_a_free_energy_eV": {"for its O, against 0.2 bar of O₂": {"100 °C": -0.39}, "for its H, against 0.05 bar of H₂": {"100 °C": 0.73}, "note": "Those two gases can't be in equilibrium together. In H₂, water sets a far lower potential for O, which wasn't calculated."}}, {"charge": "+1", "starting_structures": "2, of which 2 gave electrons to the conduction band", "no_form": "r²SCAN found none here, and the hybrids weren't tried."}, {"charge": "0", "starting_structures": "39", "hydrogen_is": "two H on metals", "hydrogen": [{"nearest_O_Å": 2.547, "its_metals": "In at 1.91 Å (5 O), In at 2.08 Å (5 O), In at 2.37 Å (5 O)", "other_H_Å": 2.297, "Bader_charge_e": -0.49}, {"nearest_O_Å": 2.486, "its_metals": "Zn at 1.67 Å (3 O), In at 1.94 Å (5 O)", "other_H_Å": 2.297, "Bader_charge_e": -0.47}], "from_the_chosen_site_Å": 0.35, "film's_change": {"furthest_move": "In by 0.40 Å", "bonds_made": "1 In–O and 1 Zn–O"}, "atoms_within_3.5_Å_xyz": "H 0.59 -0.81 0.56; H -0.59 0.81 -0.56; In -1.13 -0.98 -1.06; In -0.54 -0.01 1.88; Zn 0.36 2.17 -0.80; O -2.32 -0.68 0.75; O 0.83 -1.58 -1.96; In 2.28 -1.56 -0.39; O -1.10 2.03 1.71; O 1.69 1.59 -2.13; O -1.14 0.33 -2.93; O -0.82 -3.07 -0.28; O 1.31 0.60 2.85; Zn 2.59 1.18 1.48; O 1.49 2.80 0.74; O 3.36 0.34 -0.07", "H's_wavenumbers_cm⁻¹": [1577, 1274, 992, 856, 673, 545], "formation_energy_eV": {"r²SCAN": 4.57, "HSE06": 4.44, "DD-PBE0": 4.45, "HISS": 4.7, "HSE06, relaxed": 4.44}, "a_lower_form_one_hop_away": {"hop": "H moves among the metals", "barrier_in_r²SCAN_eV": 0.35, "formation_energy_eV": {"r²SCAN": 4.38, "HSE06": 4.35, "DD-PBE0": 4.36, "HISS": 4.67, "HSE06, relaxed": 4.34}}, "to_add_for_a_free_energy_eV": {"for its O, against 0.2 bar of O₂": {"100 °C": -0.39}, "for its H, against 0.05 bar of H₂": {"100 °C": 0.6, "250 °C": 0.84}, "note": "Those two gases can't be in equilibrium together. In H₂, water sets a far lower potential for O, which wasn't calculated."}}], "level_(+2/0)_from_the_conduction_edge_eV": {"r²SCAN": 0.99, "HSE06": 0.83, "DD-PBE0": 0.49, "HISS": 0.45, "HSE06, relaxed": 0.81}, "that_level_with_the_lower_forms_one_hop_away_eV": {"r²SCAN": 0.89, "HSE06": 0.79, "DD-PBE0": 0.44, "HISS": 0.44, "HSE06, relaxed": 0.76}, "stable_charge_at_the_conduction_edge,_before_any_hop": {"r²SCAN": "+2", "HSE06": "+2", "DD-PBE0": "+2", "HISS": "+2", "HSE06, relaxed": "+2"}, "those_methods_agree_on_it": true, "formation_energy_of_this_site's_vacancy_with_no_H,_before_any_settling_elsewhere,_by_charge_eV": {"+2": {"r²SCAN": 3.69, "HSE06": 3.91, "DD-PBE0": 4.64, "HISS": 5.08, "HSE06, relaxed": 3.95}, "0": {"r²SCAN": 3.98, "HSE06": 3.86, "DD-PBE0": 3.92, "HISS": 4.45, "HSE06, relaxed": 3.83}}, "energy_of_filling_it_from_H₂,_for_each_H,_with_electrons_at_the_conduction_edge_eV": {"from charge 0 to 0": {"r²SCAN": 0.29, "HSE06": 0.29, "DD-PBE0": 0.26, "HISS": 0.12, "HSE06, relaxed": 0.31}, "from charge +2 to 0": {"r²SCAN": 0.44, "HSE06": 0.27, "DD-PBE0": -0.09, "HISS": -0.19, "HSE06, relaxed": 0.25}}, "note_on_the_runs": "A run of rough relaxations has up to four, with the time of all and the steps of the longest.", "run_times": ["rough r²SCAN relaxations of a search, in our DFT code, 29 runs (168 to 169 atoms): 42 to 752 s each on 8 vCPUs (AMD EPYC, Intel Xeon).", "relaxations with a learned potential, and not DFT, 2 runs (169 atoms): 7 s each on one shared H100.", "r²SCAN relaxation and single point, in our DFT code, 3 runs (168 to 169 atoms): 239 to 273 s each on 8 vCPUs (AMD EPYC).", "single points in HSE06, DD-PBE0, HISS, with the search for lower states, in our DFT code, 3 runs (168 to 169 atoms): 40 to 49 s each on one H200.", "HSE06 relaxation and single point, in our DFT code, 3 runs (168 to 169 atoms): 20 to 29 s each on one H200.", "r²SCAN force constants by finite differences, in our DFT code, 3 runs (168 to 169 atoms): 237 to 681 s each on 8 vCPUs (AMD EPYC).", "the molecule O₂ in each method, in our DFT code (2 atoms): 46 s on one H200.", "the molecule H₂ in each method, in our DFT code (2 atoms): 46 s on one H200.", "single points in r²SCAN, HSE06, DD-PBE0, HISS, with the search for lower states, in our DFT code (168 atoms): 120 s on one H200.", "single points in HSE06, with the search for lower states, in our DFT code (168 atoms): 38 s on one H200."]}